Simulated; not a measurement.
{"formula": "Mg2ScTa3N6", "space_group": "C2/m", "property": "Bader charges", "method": {"name": "r²SCAN, with Bader's analysis of the density", "program": "our DFT code", "known_error": "In our tests on over 100 crystals, our DFT code's and VASP's mean charges of an element differed by 0.01 e in the median, and by about 0.3 e at most, in perchlorates, where our DFT code's match a calculation with all the electrons."}, "notes": ["A Bader charge is not an oxidation state: in a salt it's usually smaller, and in an alloy it also counts how the atoms share the space.", "Our own script averages the atoms' charges, and gives any maximum of the density on a bond between two like atoms of a non-metal or metalloid to those atoms.", "Electrons between the atoms, as in an electride, count as an atom's unless the density has a maximum there.", "The values leave out spin–orbit coupling."], "structure": {"cell": {"a": 5.31, "b": 9.191, "c": 5.464, "beta": 108.82}, "sites": [["Mg", "4g", 0, 0.3341, 0], ["Sc", "2a", 0, 0, 0], ["Ta", "2d", 0, 0.5, 0.5], ["Ta", "4h", 0, 0.1741, 0.5], ["N", "4i", 0.2496, 0, 0.7383], ["N", "8j", 0.2486, 0.331, 0.7482]], "relaxed_in": "r²SCAN", "starting_structure": "a calculated one from the Alexandria database"}, "values": {"mean_charges_e": {"Mg": 1.73, "Sc": 1.81, "Ta": 2.16, "N": -1.96}, "mean_basin_volumes_Å3": {"Mg": 4.5, "Sc": 8.6, "Ta": 10.6, "N": 12.8}}, "ground_state": {"method": "r²SCAN", "program": "our DFT code", "energy_above_hull_meV_per_atom": 104, "magnetic_order": "none"}, "run_times": {"this_property": ["Our DFT code, r²SCAN single point with Bader charges (12 atoms, 800 k-points): 12 s on 16 vCPUs (AMD EPYC)."]}}